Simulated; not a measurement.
{"formula": "NiPd8Au2", "space_group": "P-1", "property": "band gap", "method": {"name": "HSE06, without phonons or spin–orbit coupling", "program": "dft", "known_error": "In our tests HSE06 closed several narrow gaps, of up to 0.3 eV, and an optical one of 0.75 eV. A zero can also be false where the real crystal has a lower symmetry."}, "notes": ["The remaining notes are on the crystal's structure and ground state.", "r²SCAN can give a metal moments that are too large, or that the real one lacks, and can choose the wrong order."], "structure": {"cell": {"a": 4.824, "b": 4.809, "c": 7.313, "alpha": 83.86, "beta": 90.04, "gamma": 80.63}, "sites": [["Ni", "1a", 0, 0, 0], ["Pd", "2i", 0.0912, 0.4507, 0.176], ["Pd", "2i", 0.1794, 0.9073, 0.3546], ["Pd", "2i", 0.2696, 0.3656, 0.5434], ["Pd", "2i", 0.4536, 0.2684, 0.9105], ["Au", "2i", 0.3591, 0.8188, 0.7284]], "relaxed_in": "r²SCAN", "starting_structure": "a calculated one from the Alexandria database"}, "values": {"band_gap_eV": 0.0}, "ground_state": {"method": "r²SCAN", "program": "dft", "energy_above_hull_meV_per_atom": 19, "band_gap_eV": 0.0, "band_gap_with_spin_orbit_eV": 0.0, "magnetic_order": "ferromagnetic"}, "notes_on_the_results": {"notes": ["Neither spin has a gap at the Fermi level in HSE06."]}, "run_times": {"this_property": ["HSE06 single point with band energies (11 atoms, 96 k-points, bands at 12 k-points, spin-polarised): 4.4 min on 16 vCPUs (AMD EPYC).", "HSE06 single point (11 atoms, 96 k-points, spin-polarised): 3.9 min on 16 vCPUs (AMD EPYC).", "Together these used 2.2 vCPU-hours."]}}